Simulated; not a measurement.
{"formula": "Cr5B3", "space_group": "I4/mcm", "property": "relaxed structure and formation energy", "method": {"name": "r²SCAN", "program": "dft", "known_error": "On alloys and other crystals with few anions or none in our tests, it missed measured formation enthalpies by 0.05 eV per atom and volumes by 1.5% on average."}, "notes": ["A learned potential took the relaxation's first steps, and DFT finished it. No distortion of lower symmetry was looked for, except any that an order of spins or orbitals brings, so the crystal may be unstable against one.", "The hull is built from a list of measured and predicted phases of these elements, in the same method. Most of those were relaxed by a learned potential and then loosely by DFT, which in a few left the potential's cell as it was.", "In our tests the cohesive energies of 22 transition metals missed by 0.4 eV per atom on average, and a compound carries its elements' errors in proportion.", "The states at the Fermi level are averaged over about 0.1 eV.", "A label such as Cr1 counts that element's sites, in the structure's order.", "Our list of phases has no other structure of this formula, so none was compared.", "r²SCAN puts the magnetic metals Cr, Fe and Co too low in energy beside many of their compounds, so one that has been made can seem unstable, most of all where that element is among its competing phases. In our tests, the formation energies of CoSb, Co₂P, Zr₂Co, HfCo₂, FeGe, FeSi and Cr₃Si lay about 0.1 to 0.2 eV per atom above measured ones, but those of Pt's alloys with Cr or Fe (CrPt₃, FePt, FePt₃ and Fe₃Pt) lay about as far below."], "values": {"formation_energy_eV_per_atom": -0.279, "energy_above_hull_meV_per_atom": 39, "cohesive_energy_eV_per_atom": 4.78, "band_gap_eV": 0.0, "states_at_fermi_level_per_eV_per_atom": 0.7, "unenhanced_sommerfeld_coefficient_mJ_per_K2_per_mol_of_atoms": 1.64, "density_g_per_cm3": 6.73, "volume_Å3_per_atom": 9.02, "magnetic_order": "none", "dimensions_of_bonding": 3, "is_polar": false, "nearest_neighbours_Å": {"B–B": 1.81, "Cr–B": 2.15}, "neighbours": {"Cr1": "6 B (4 at 2.16 and 2 at 2.47 Å) and 8 Cr at 2.47 Å [CrB₆ octahedron, uneven bonds]", "Cr2": "5 B (2 at 2.15, 1 at 2.16 and 2 at 2.25 Å) and 11 Cr at 2.38 to 2.88 Å", "B1": "10 Cr (8 at 2.25 and 2 at 2.47 Å)", "B2": "1 B at 1.81 Å and 8 Cr (4 at 2.15 and 4 at 2.16 Å)"}, "lowest_mixture_of_other_formulas": [{"formula": "CrB", "space_group": "I4_1/amd", "share_of_atoms": 0.75, "formation_energy_eV_per_atom": -0.424, "structure_is_from": "the Materials Project"}, {"formula": "Cr", "share_of_atoms": 0.25}], "energy_above_that_mixture_meV_per_atom": 39}, "measured": ["The measured hardness is 14.9 GPa, under a load of 0.49 N (quoted by Akopov, thesis, 2018).", "Measured: band gap 0 eV (metallic, no gap).", "Measured: formation enthalpy -248.9 kJ/mol (tetragonal, 298 K).", "Measured: volume 9.91 Å³/atom (diffraction).", "Measured: volume 9.18 Å³/atom (diffraction)."], "structure": {"cell": {"a": 5.41, "c": 9.862}, "sites": [["Cr", "4c", 0, 0, 0], ["Cr", "16l", 0.1714, 0.6714, 0.1459], ["B", "4a", 0, 0, 0.25], ["B", "8h", 0.382, 0.882, 0]], "relaxed_in": "r²SCAN", "before_relaxation": {"source": "a calculated one from the Materials Project", "space_group": "I4/mcm", "cell": {"a": 5.41, "c": 9.864}, "sites": [["Cr", "4c", 0, 0, 0], ["Cr", "16l", 0.1711, 0.6711, 0.146], ["B", "4a", 0, 0, 0.25], ["B", "8h", 0.3819, 0.8819, 0]]}}, "notes_on_the_results": {"notes": ["The formation energy is relative to antiferromagnetic bcc Cr and α-rhombohedral B.", "The relaxed crystal is itself among the listed phases, one from the Materials Project, and the Materials Project or the COD lists a sample in its space group.", "No lower state came from starting with parallel or opposed spins."]}, "run_times": {"relaxation_and_ground_state": ["The learned potential PET-OMat, first guess at the structure, which DFT may not use (16 atoms): 9 s on 4 vCPUs (AMD EPYC).", "r²SCAN single point, 13 runs (16 atoms): from 4 s (245 k-points, light settings) to 3.9 min (245 k-points, spin-polarised, light settings) on 4 vCPUs, summing to 11 min.", "r²SCAN single point, 16 runs (spin-polarised, light settings): from 20 s (32 atoms, 128 k-points) to 2.5 min (16 atoms, 245 k-points) on 16 vCPUs, summing to 14 min.", "r²SCAN relaxation, 2 runs (16 atoms, 245 k-points, spin-polarised): 99 s (6 steps) and 6.8 min (9 steps) on 4 vCPUs (Intel Xeon 6975P-C).", "r²SCAN relaxation, 4 runs (16 atoms, 245 k-points, spin-polarised): from 37 s (6 steps) to 6.5 min (8 steps) on 16 vCPUs, summing to 12 min.", "r²SCAN single point with band energies (16 atoms, 300 k-points, bands at 153 k-points): 36 s on 4 vCPUs (Intel Xeon Platinum 8488C).", "Together these used 8.2 vCPU-hours."]}}